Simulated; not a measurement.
{"formula": "Ag2Nb4O11", "space_group": "R-3c", "property": "Bader charges", "method": {"name": "r²SCAN, with Bader's analysis of the density", "program": "our DFT code", "known_error": "In our tests on over 100 crystals, our DFT code's and VASP's mean charges of an element differed by 0.01 e in the median, and by about 0.3 e at most, in perchlorates, where our DFT code's match a calculation with all the electrons."}, "notes": ["A Bader charge is not an oxidation state: in a salt it's usually smaller, and in an alloy it also counts how the atoms share the space.", "Our own script averages the atoms' charges, and gives any maximum of the density on a bond between two like atoms of a non-metal or metalloid to those atoms.", "The remaining notes are on the crystal's structure and ground state.", "A measured crystal that otherwise matches it is reported with a distortion to a lower symmetry, which the calculated one lacks.", "r²SCAN puts Cu's and Ag's filled d levels too high, so such a compound's gap is typically 0.8 to 1.5 eV too narrow, and can close."], "structure": {"cell": {"a": 6.218, "c": 36.953}, "sites": [["Ag", "12c", 0, 0, 0.1702], ["Nb", "6b", 0, 0, 0], ["Nb", "18e", 0.3628, 0, 0.25], ["O", "12c", 0, 0, 0.0933], ["O", "18e", 0.7533, 0, 0.25], ["O", "36f", 0.0354, 0.2773, 0.531]], "relaxed_in": "r²SCAN", "starting_structure": "a calculated one from the Materials Project"}, "values": {"mean_charges_e": {"Ag": 0.75, "Nb": 2.92, "O": -1.2}, "mean_basin_volumes_Å3": {"Ag": 19.0, "Nb": 8.7, "O": 12.1}}, "ground_state": {"method": "r²SCAN", "program": "our DFT code", "energy_above_hull_meV_per_atom": 8, "magnetic_order": "none"}, "run_times": {"this_property": ["Our DFT code, r²SCAN single point with Bader charges (34 atoms, 100 k-points): 14 s on 16 vCPUs (AMD EPYC)."]}}